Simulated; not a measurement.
{"formula": "Rb5I4Br", "space_group": "Immm", "property": "refractive index and optical absorption", "method": {"name": "r²SCAN with spin–orbit coupling, by independent particles, with the shift that would give HSE06's gap without the coupling, and without excitons, local fields or phonons", "program": "dft", "known_error": "In our tests it missed 15 measured gaps of compounds of Tl, Pb or Bi by 0.4 eV on average, mostly too low, and eight refractive indices were 4% too high."}, "notes": ["Each transition is smeared by 0.1 eV, which limits how well an onset is placed.", "The onsets rest on HSE06's gap, which is too narrow in such halides, and leave out excitons, which lower a real edge and so take back part of that error. In our tests on five, that gap lay from 1.5 eV under the measured edge of absorption to 0.3 above it.", "The remaining notes are on the crystal's structure and ground state.", "The gap of a halide in r²SCAN+rVV10 is typically 25 to 35% too narrow, by our tests.", "With spin–orbit coupling a gap in r²SCAN+rVV10 is usually too narrow, so it needn't be nearer the real one than the gap without."], "values": {"refractive_index_at_long_wavelengths": 1.68, "electronic_permittivity": 2.83, "refractive_index_at_589_nm": 1.72, "birefringence_at_long_wavelengths": 0.002, "birefringence_at_589_nm": 0.002, "abbe_number": 28, "onset_of_direct_absorption_at_1_per_μm_eV": 4.67, "onset_above_band_gap_eV": 0.05, "onset_of_direct_absorption_at_10_per_μm_eV": 5.65, "direct_absorption_at_589_nm_per_μm": 0, "efficiency_of_an_ideal_solar_cell_0.5_μm_thick_by_direct_absorption_percent": 0.0}, "structure": {"cell": {"a": 5.09, "b": 7.226, "c": 25.522}, "sites": [["Rb", "2a", 0, 0, 0], ["Rb", "4i", 0, 0, 0.2022], ["Rb", "4i", 0, 0, 0.4078], ["I", "4j", 0.5, 0, 0.1001], ["I", "4j", 0.5, 0, 0.3043], ["Br", "2d", 0.5, 0, 0.5]], "relaxed_in": "r²SCAN+rVV10", "starting_structure": "a calculated one from the Alexandria database"}, "ground_state": {"method": "r²SCAN+rVV10", "program": "dft", "energy_above_hull_meV_per_atom": 5, "magnetic_order": "none"}, "notes_on_the_results": {"notes": ["Every transition is moved up by 0.41 eV, which without the coupling would make the least direct gap 4.91 eV, as in HSE06. The coupling narrows r²SCAN's least direct gap by 0.30 eV, to 4.21 eV, which the shift makes 4.61 eV. It narrows r²SCAN's band gap by 0.30 eV, and the same change turns the 4.91 eV in HSE06 into 4.61 eV.", "The polarisations' onsets lie close together: their spread, from where one reaches 1 per μm to where all do, is 0.04 eV.", "Up to 12 eV, the mean ε₂, smoothed by 0.1 eV, has peaks of 4.2 at 7.0 eV and 3.9 at 8.6 eV.", "Without the coupling, by the same functional and shift, absorption would reach 1 per μm at 4.94 eV, which is 0.03 eV above its band gap of 4.91 eV; the index at 589 nm would be 1.71; the Abbe number would be 28.6; a film's efficiency would be 0.0%."]}, "run_times": {"this_property": ["r²SCAN single point, 2 runs (10 atoms): 7 s (25 k-points) and 12 s (80 k-points) on 4 vCPUs (Intel Xeon).", "r²SCAN single point with band energies, 2 runs (10 atoms, 25 k-points): 9 s (bands at 4 k-points) and 21 s (bands at 36 k-points) on 4 vCPUs (Intel Xeon).", "HSE06 single point with band energies (10 atoms, 15 k-points, bands at 5 k-points): 12 s on 16 vCPUs (AMD EPYC).", "r²SCAN+SOC single point with band energies (10 atoms, 25 k-points, with a search for the band edges over many further k-points): 14 s on 16 vCPUs (Intel Xeon).", "r²SCAN+SOC single point with independent-particle optics (10 atoms, 48 k-points, 1,296-point k-mesh for the optics, 274 bands): 9.6 min on 16 vCPUs (Intel Xeon).", "r²SCAN single point with independent-particle optics (10 atoms, 48 k-points, 1,296-point k-mesh for the optics, 137 bands): 49 s on 16 vCPUs (Intel Xeon).", "r²SCAN single point with independent-particle optics (10 atoms, 40 k-points, 20-point k-mesh for the optics, 137 bands, k·p interpolation between the k-points): 84 s on 4 vCPUs (Intel Xeon).", "Together these used 3.0 vCPU-hours."]}}